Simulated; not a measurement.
{"fragment": "CH3CH2CH3", "formula": "C3H8", "face": "Cu(111)", "about": "Part of a network of reactions for the thermal atomic layer deposition of Cu on itself. The slab was cut from the crystal at rev-vdW-DF2's lattice (a = 3.608 Å), and is 6.2 Å thick, with its lowest 50% of atoms held. In rev-vdW-DF2's tests of this slab with Cl, CO and an adatom, a finer k-mesh than the energies' moved an energy of adsorption by up to 0.02 eV (1.4%), a wider cell (where the site was the same) by 0.03 eV (2.2%), and more held layers by 0.04 eV (3.0%), where the percentages are of those energies' mean size.", "method": "Plane-wave PAW DFT. rev-vdW-DF2 made the structures and vibrations, from starts that learned potentials proposed, and r²SCAN+rVV10, optB88-vdW and RPBE are single points on those structures. optB88-vdW is close kin to rev-vdW-DF2, so their agreement shows little, and RPBE has no dispersion, so it binds large fragments too weakly. A star marks what is adsorbed. Each fragment is alone in its cell on a clean face, where a film that grows is crowded and rough. Energies are electronic, with no zero-point energy unless they say so. The slab is Cu64, with its lowest 32 atoms held, in a cell of 0.90 nm² by 25 Å, with a dipole correction. Its k-mesh is 2×2 shifted for structures and 4×4 shifted for energies, which are extrapolated from a Gaussian smearing of 0.2 eV. Each energy had a search for lower electronic states. rev-vdW-DF2's also tested for a magnet, and the other methods have spin only where it found one. Free molecules and solids were relaxed in rev-vdW-DF2 too, in cells and meshes of their own, and each method has one cutoff for them and the slab. Atoms count as bonded within 1.22 times the sum of their covalent radii plus 0.1 Å, and hollows of different stacking aren't told apart. Wavenumbers are with the slab held still, so by the reduced mass the stretch of a bond to one of its atoms is too low, by up to about half where that atom is much the lighter.", "search": "The learned potential PET-MAD relaxed 112 starts, which were made by docking it at random sites. It then tried 64 changes to the lowest. Another learned potential relaxed 144 more starts. DFT relaxed 5 of the proposed structures.", "known_errors": ["Against 9 binding energies of H, O and small molecules on Ru, Rh and Ir, derived from measurements, the mean absolute error was 0.33 eV (29% of the mean size) in rev-vdW-DF2, 0.49 (43%) in r²SCAN+rVV10, 0.33 (29%) in optB88-vdW and 0.29 (25%) in RPBE. In rev-vdW-DF2, all of them were too strong. RPBE's error is mostly that of NH₃ and two alkanes, which it binds too weakly or not at all. In rev-vdW-DF2, 7 differences between them of over 0.2 eV (0.61 on average) were 25% off, and 100% had the right sign. So rev-vdW-DF2 missed our pass mark (0.2 eV and 25%, with differences under 50% off and 85% right in sign). Trends between faces are barely tested. No measured case had a halogen, a precursor or a large ligand, or was on Mo or a compound.", "A random 75 early fragments were searched again, about three times as hard and from another seed. In rev-vdW-DF2 that found a state over 0.1 eV lower (3% of a mean formation energy) in 6 of them, by at most 0.8 eV. The larger ones among them had had about 50 to 65 starts on PET-MAD, where later ones have 112."], "adsorption_energy_eV": {"reaction": "CH3CH2CH3(g) → CH3CH2CH3*", "rev-vdW-DF2": -0.3, "r²SCAN+rVV10": -0.4, "optB88-vdW": -0.39, "RPBE": 0.23, "range": "0.63 eV, 191% of their mean size (0.10 eV without RPBE)", "signs": "differ, but only by RPBE's"}, "formation_energy_eV": {"reaction": "3 CH4(g) → CH3CH2CH3* + 2 H2(g)", "rev-vdW-DF2": 1.03, "r²SCAN+rVV10": 1.1, "optB88-vdW": 0.95, "RPBE": 1.83, "range": "0.88 eV, 72% of their mean size (0.15 eV without RPBE)", "signs": "agree"}, "desorption": {"about": "Whole, by detailed balance with an ideal gas, assuming that every collision sticks with no barrier, on 15 sites a nm². It may react sooner. The adsorbate's atoms vibrate harmonically on a rigid slab, with imaginary modes and those under 50 cm⁻¹ raised to that, which understates the entropy of what is loosely bound.", "°C": [200, 300, 400], "rev-vdW-DF2_zero_point_change_on_adsorbing_eV": -0.01, "free_energy_of_adsorption_at_10_Pa_eV": {"rev-vdW-DF2": [0.75, 0.96, 1.17], "r²SCAN+rVV10": [0.65, 0.86, 1.07], "optB88-vdW": [0.66, 0.87, 1.08]}, "log10_rate_constant_per_s": {"rev-vdW-DF2": [12.1, 12.5, 12.7], "r²SCAN+rVV10": [11.0, 11.6, 12.0], "optB88-vdW": [11.2, 11.7, 12.1], "range": [1.1, 0.9, 0.7]}, "unbound_at_this_structure_or_too_weakly_bound_for_a_rate_in": ["RPBE"]}, "in_rev-vdW-DF2": {"bonded": "no bond to the slab", "bonds_to_the_slab_Å": "none, and the nearest contact is 2.31 Å", "own_bonds_Å": {"C1–C5": 1.52, "C5–C8": 1.52}, "bader_charge_e": -0.04, "bader_charges_e": {"C1": 0.02, "C5": 0.06, "C8": 0.02}, "work_function_eV": {"clean": 5.02, "with_it": 4.73}, "largest_move_of_a_slab_atom_Å": 0.02, "wavenumbers_cm-1": "11i 36 48 64 72 101 231 279 363 711 859 872 900 1041 1137 1156 1251 1309 1347 1365 1407 1422 1433 1441 1448 2771 2897 2900 2938 2966 2973 2995 2996", "structure_Å": "C1 0.00 0.00 3.49; H2 0.34 0.29 4.50; H3 -1.01 0.41 3.34; H4 0.67 0.49 2.76; C5 0.03 -1.51 3.32; H6 -0.36 -1.78 2.31; H7 -0.66 -1.99 4.03; C8 1.43 -2.10 3.48; H9 1.84 -1.90 4.48; H10 2.13 -1.66 2.74; H11 1.44 -3.19 3.32"}, "run_times": ["a search for a fragment's poses with the learned potential PET-MAD (75 atoms): 367 s on 16 vCPUs (AMD EPYC).", "relaxations with a learned potential, and not DFT (75 atoms): 17 s on one shared H100.", "rev-vdW-DF2 relaxation of a slab, 6 runs (64 to 75 atoms): 33 to 688 s each on 16 vCPUs (AMD EPYC, Intel Xeon).", "rev-vdW-DF2 single point on a slab, with a search for lower electronic states, 3 runs (64 to 75 atoms): 22 to 371 s each on 16 vCPUs (AMD EPYC, Intel Xeon).", "r²SCAN+rVV10 single point on a slab, with a search for lower electronic states, 2 runs (64 to 75 atoms): 210 to 311 s each on 16 vCPUs (AMD EPYC).", "optB88-vdW single point on a slab, with a search for lower electronic states, 2 runs (64 to 75 atoms): 73 to 152 s each on 16 vCPUs (AMD EPYC, Intel Xeon).", "RPBE single point on a slab, with a search for lower electronic states, 2 runs (64 to 75 atoms): 50 to 62 s each on 16 vCPUs (AMD EPYC).", "rev-vdW-DF2 force constants of an adsorbate by finite differences in the DFT code, 2 runs (75 atoms): 421 to 465 s each on 16 vCPUs (AMD EPYC)."]}